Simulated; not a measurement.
{"series": "dissociative adsorption, as the site's atoms change (reaction: GeH₄(g) → GeH₃* + H*; crystal: Si₀.₅Ge₀.₅; face: (001)-2×1; cover of the other sites: none; site: the two atoms of one dimer; strain: that of growth on Si)", "what_changes": "the site's atoms", "about": "These values are gathered from the members' own records, and the series may have further members that aren't given here. A pair of members is compared in the methods that have both. The methods disagree on it if two put it in opposite orders, each by more than any stated margin, and it's otherwise too close to tell if one is within that margin. Signs are counted likewise. A percentage is null where the mean size is within the margin. Agreement between methods doesn't show that they're right.", "quantities": [{"quantity": "the barrier from the lowest earlier minimum on the surface to the saddle, in eV", "methods_and_checks": ["Plane-wave PAW DFT on slabs in the DFT code, with no zero-point terms. A learned potential proposed the structures, r²SCAN+rVV10 converged them, and any other method is a single point on those. This sort of step missed our check against measurements. Against 3 measured activation energies of hydrides' and HCl's sticking on Si(001) and Ge(001), with zero-point terms added and the lowest of our mechanisms for each, r²SCAN+rVV10 was off by 0.33 eV on average (98% of their mean size), and too low in each. On the same structures the error was 0.26 eV (77%) in HSE06-D3(BJ), 0.21 eV (62%) in rev-vdW-DF2, 0.19 eV (57%) in RPBE. An apparent activation energy of sticking is only a rough measure of the saddle's energy from the gas. RPBE has no dispersion term, so can put a state that dispersion binds, as it does a large adsorbed molecule, far too high. The methods' agreement is therefore also counted without it."], "members": [{"member": "at the two atoms of one dimer (bare Ge and bare Ge)", "r²SCAN+rVV10": 0.65, "HSE06-D3(BJ)": 0.71, "rev-vdW-DF2": 0.72, "RPBE": 0.76}, {"member": "at the two atoms of one dimer (bare Si and bare Ge)", "note": "Its own record says why its value may be off, so it's left out here."}, {"member": "at the two atoms of one dimer (bare Si and bare Si)", "r²SCAN+rVV10": 0.53, "HSE06-D3(BJ)": 0.59, "rev-vdW-DF2": 0.56, "RPBE": 0.36}], "agreement": {"margin": 0.03, "all methods but RPBE": {"on_each_member's_sign": {"agree": 2, "disagree": 0}, "on_each_pair's_order": {"agree": 1, "disagree": 0}}, "all methods": {"on_each_member's_sign": {"agree": 2, "disagree": 0}, "on_each_pair's_order": {"agree": 1, "disagree": 0}}, "HSE06-D3(BJ) against r²SCAN+rVV10": {"on_each_member's_sign": {"agree": 2, "disagree": 0}, "on_each_pair's_order": {"agree": 1, "disagree": 0}, "mean_difference": 0.06, "mean_absolute_difference_as_percent_of_the_mean_size": 10.2, "mean_absolute_difference_in_changes_between_members_as_percent_of_their_mean_size": 0.0}, "rev-vdW-DF2 against r²SCAN+rVV10": {"on_each_member's_sign": {"agree": 2, "disagree": 0}, "on_each_pair's_order": {"agree": 1, "disagree": 0}, "mean_difference": 0.05, "mean_absolute_difference_as_percent_of_the_mean_size": 8.5, "mean_absolute_difference_in_changes_between_members_as_percent_of_their_mean_size": 33.3}, "RPBE against r²SCAN+rVV10": {"on_each_member's_sign": {"agree": 2, "disagree": 0}, "on_each_pair's_order": {"agree": 1, "disagree": 0}, "mean_difference": -0.03, "mean_absolute_difference_as_percent_of_the_mean_size": 23.7, "mean_absolute_difference_in_changes_between_members_as_percent_of_their_mean_size": 233.3}}}, {"quantity": "the largest rise on the whole way from the reactants to the products, any desorption included, in eV", "methods_and_checks": ["Plane-wave PAW DFT on slabs in the DFT code, with no zero-point terms. A learned potential proposed the structures, r²SCAN+rVV10 converged them, and any other method is a single point on those. This sort of step missed our check against measurements. Against 3 measured activation energies of hydrides' and HCl's sticking on Si(001) and Ge(001), with zero-point terms added and the lowest of our mechanisms for each, r²SCAN+rVV10 was off by 0.33 eV on average (98% of their mean size), and too low in each. On the same structures the error was 0.26 eV (77%) in HSE06-D3(BJ), 0.21 eV (62%) in rev-vdW-DF2, 0.19 eV (57%) in RPBE. An apparent activation energy of sticking is only a rough measure of the saddle's energy from the gas. RPBE has no dispersion term, so can put a state that dispersion binds, as it does a large adsorbed molecule, far too high. The methods' agreement is therefore also counted without it."], "members": [{"member": "at the two atoms of one dimer (bare Ge and bare Ge)", "r²SCAN+rVV10": 0.65, "HSE06-D3(BJ)": 0.71, "rev-vdW-DF2": 0.72, "RPBE": 0.82}, {"member": "at the two atoms of one dimer (bare Si and bare Ge)", "note": "Its own record says why its value may be off, so it's left out here."}, {"member": "at the two atoms of one dimer (bare Si and bare Si)", "r²SCAN+rVV10": 0.53, "HSE06-D3(BJ)": 0.59, "rev-vdW-DF2": 0.56, "RPBE": 0.46}], "agreement": {"margin": 0.03, "all methods but RPBE": {"on_each_member's_sign": {"agree": 2, "disagree": 0}, "on_each_pair's_order": {"agree": 1, "disagree": 0}}, "all methods": {"on_each_member's_sign": {"agree": 2, "disagree": 0}, "on_each_pair's_order": {"agree": 1, "disagree": 0}}, "HSE06-D3(BJ) against r²SCAN+rVV10": {"on_each_member's_sign": {"agree": 2, "disagree": 0}, "on_each_pair's_order": {"agree": 1, "disagree": 0}, "mean_difference": 0.06, "mean_absolute_difference_as_percent_of_the_mean_size": 10.2, "mean_absolute_difference_in_changes_between_members_as_percent_of_their_mean_size": 0.0}, "rev-vdW-DF2 against r²SCAN+rVV10": {"on_each_member's_sign": {"agree": 2, "disagree": 0}, "on_each_pair's_order": {"agree": 1, "disagree": 0}, "mean_difference": 0.05, "mean_absolute_difference_as_percent_of_the_mean_size": 8.5, "mean_absolute_difference_in_changes_between_members_as_percent_of_their_mean_size": 33.3}, "RPBE against r²SCAN+rVV10": {"on_each_member's_sign": {"agree": 2, "disagree": 0}, "on_each_pair's_order": {"agree": 1, "disagree": 0}, "mean_difference": 0.05, "mean_absolute_difference_as_percent_of_the_mean_size": 20.3, "mean_absolute_difference_in_changes_between_members_as_percent_of_their_mean_size": 200.0}}}, {"quantity": "the saddle's energy from the gas, in eV", "methods_and_checks": ["Plane-wave PAW DFT on slabs in the DFT code, with no zero-point terms. A learned potential proposed the structures, r²SCAN+rVV10 converged them, and any other method is a single point on those. This sort of step missed our check against measurements. Against 3 measured activation energies of hydrides' and HCl's sticking on Si(001) and Ge(001), with zero-point terms added and the lowest of our mechanisms for each, r²SCAN+rVV10 was off by 0.33 eV on average (98% of their mean size), and too low in each. On the same structures the error was 0.26 eV (77%) in HSE06-D3(BJ), 0.21 eV (62%) in rev-vdW-DF2, 0.19 eV (57%) in RPBE. An apparent activation energy of sticking is only a rough measure of the saddle's energy from the gas. RPBE has no dispersion term, so can put a state that dispersion binds, as it does a large adsorbed molecule, far too high. The methods' agreement is therefore also counted without it."], "members": [{"member": "at the two atoms of one dimer (bare Ge and bare Ge)", "r²SCAN+rVV10": 0.28, "HSE06-D3(BJ)": 0.26, "rev-vdW-DF2": 0.43, "RPBE": 0.82}, {"member": "at the two atoms of one dimer (bare Si and bare Ge)", "note": "Its own record says why its value may be off, so it's left out here."}, {"member": "at the two atoms of one dimer (bare Si and bare Si)", "r²SCAN+rVV10": -0.03, "HSE06-D3(BJ)": -0.1, "rev-vdW-DF2": 0.09, "RPBE": 0.46}], "agreement": {"margin": 0.03, "all methods but RPBE": {"on_each_member's_sign": {"agree": 1, "disagree": 1}, "on_each_pair's_order": {"agree": 1, "disagree": 0}}, "all methods": {"on_each_member's_sign": {"agree": 1, "disagree": 1}, "on_each_pair's_order": {"agree": 1, "disagree": 0}}, "HSE06-D3(BJ) against r²SCAN+rVV10": {"on_each_member's_sign": {"agree": 1, "disagree": 0, "too_close_to_tell": 1}, "on_each_pair's_order": {"agree": 1, "disagree": 0}, "mean_difference": -0.045, "mean_absolute_difference_as_percent_of_the_mean_size": 29.0, "mean_absolute_difference_in_changes_between_members_as_percent_of_their_mean_size": 16.1}, "rev-vdW-DF2 against r²SCAN+rVV10": {"on_each_member's_sign": {"agree": 1, "disagree": 0, "too_close_to_tell": 1}, "on_each_pair's_order": {"agree": 1, "disagree": 0}, "mean_difference": 0.135, "mean_absolute_difference_as_percent_of_the_mean_size": 87.1, "mean_absolute_difference_in_changes_between_members_as_percent_of_their_mean_size": 9.7}, "RPBE against r²SCAN+rVV10": {"on_each_member's_sign": {"agree": 1, "disagree": 0, "too_close_to_tell": 1}, "on_each_pair's_order": {"agree": 1, "disagree": 0}, "mean_difference": 0.515, "mean_absolute_difference_as_percent_of_the_mean_size": 332.3, "mean_absolute_difference_in_changes_between_members_as_percent_of_their_mean_size": 16.1}}}, {"quantity": "the adsorption energy, in eV", "methods_and_checks": ["Plane-wave PAW DFT on slabs in the DFT code, with no zero-point terms. A learned potential proposed the structures, r²SCAN+rVV10 converged them, and any other method is a single point on those. This sort of step missed our check against measurements. Against 3 measured activation energies of hydrides' and HCl's sticking on Si(001) and Ge(001), with zero-point terms added and the lowest of our mechanisms for each, r²SCAN+rVV10 was off by 0.33 eV on average (98% of their mean size), and too low in each. On the same structures the error was 0.26 eV (77%) in HSE06-D3(BJ), 0.21 eV (62%) in rev-vdW-DF2, 0.19 eV (57%) in RPBE. An apparent activation energy of sticking is only a rough measure of the saddle's energy from the gas. RPBE has no dispersion term, so can put a state that dispersion binds, as it does a large adsorbed molecule, far too high. The methods' agreement is therefore also counted without it."], "members": [{"member": "at the two atoms of one dimer (bare Ge and bare Ge)", "r²SCAN+rVV10": -0.37, "HSE06-D3(BJ)": -0.45, "rev-vdW-DF2": -0.29, "RPBE": 0.06}, {"member": "at the two atoms of one dimer (bare Si and bare Ge)", "note": "Its own record lists a doubt. Its reaction energy is for the product in which GeH₃ goes to the Ge atom and H to the Si atom, and its other values are for a path on which GeH₃ goes to the Si atom and H to the Ge atom.", "r²SCAN+rVV10": -0.52, "HSE06-D3(BJ)": -0.63, "rev-vdW-DF2": -0.44, "RPBE": 0.07}, {"member": "at the two atoms of one dimer (bare Si and bare Si)", "r²SCAN+rVV10": -0.56, "HSE06-D3(BJ)": -0.68, "rev-vdW-DF2": -0.47, "RPBE": 0.1}], "agreement": {"margin": 0.03, "all methods but RPBE": {"on_each_member's_sign": {"agree": 3, "disagree": 0}, "on_each_pair's_order": {"agree": 2, "disagree": 0, "too_close_to_tell": 1}}, "all methods": {"on_each_member's_sign": {"agree": 0, "disagree": 3}, "on_each_pair's_order": {"agree": 0, "disagree": 1, "too_close_to_tell": 2}}, "HSE06-D3(BJ) against r²SCAN+rVV10": {"on_each_member's_sign": {"agree": 3, "disagree": 0}, "on_each_pair's_order": {"agree": 3, "disagree": 0}, "mean_difference": -0.103, "mean_absolute_difference_as_percent_of_the_mean_size": 21.4, "mean_absolute_difference_in_changes_between_members_as_percent_of_their_mean_size": 21.1}, "rev-vdW-DF2 against r²SCAN+rVV10": {"on_each_member's_sign": {"agree": 3, "disagree": 0}, "on_each_pair's_order": {"agree": 2, "disagree": 0, "too_close_to_tell": 1}, "mean_difference": 0.0833, "mean_absolute_difference_as_percent_of_the_mean_size": 17.2, "mean_absolute_difference_in_changes_between_members_as_percent_of_their_mean_size": 5.3}, "RPBE against r²SCAN+rVV10": {"on_each_member's_sign": {"agree": 0, "disagree": 3}, "on_each_pair's_order": {"agree": 0, "disagree": 1, "too_close_to_tell": 2}, "mean_difference": 0.56, "mean_absolute_difference_as_percent_of_the_mean_size": 115.9, "mean_absolute_difference_in_changes_between_members_as_percent_of_their_mean_size": 121.1}}}, {"quantity": "the reaction energy, in eV", "methods_and_checks": ["Plane-wave PAW DFT on slabs in the DFT code, with no zero-point terms. A learned potential proposed the structures, r²SCAN+rVV10 converged them, and any other method is a single point on those. This sort of step missed our check against measurements. Against 3 measured activation energies of hydrides' and HCl's sticking on Si(001) and Ge(001), with zero-point terms added and the lowest of our mechanisms for each, r²SCAN+rVV10 was off by 0.33 eV on average (98% of their mean size), and too low in each. On the same structures the error was 0.26 eV (77%) in HSE06-D3(BJ), 0.21 eV (62%) in rev-vdW-DF2, 0.19 eV (57%) in RPBE. An apparent activation energy of sticking is only a rough measure of the saddle's energy from the gas. RPBE has no dispersion term, so can put a state that dispersion binds, as it does a large adsorbed molecule, far too high. The methods' agreement is therefore also counted without it."], "members": [{"member": "at the two atoms of one dimer (bare Ge and bare Ge)", "r²SCAN+rVV10": -1.66, "HSE06-D3(BJ)": -1.74, "rev-vdW-DF2": -1.3, "RPBE": -0.92}, {"member": "at the two atoms of one dimer (bare Si and bare Ge)", "note": "Its own record lists a doubt. Its reaction energy is for the product in which GeH₃ goes to the Ge atom and H to the Si atom, and its other values are for a path on which GeH₃ goes to the Si atom and H to the Ge atom.", "r²SCAN+rVV10": -2.0, "HSE06-D3(BJ)": -2.06, "rev-vdW-DF2": -1.66, "RPBE": -1.29}, {"member": "at the two atoms of one dimer (bare Si and bare Si)", "r²SCAN+rVV10": -2.32, "HSE06-D3(BJ)": -2.37, "rev-vdW-DF2": -2.03, "RPBE": -1.66}], "agreement": {"margin": 0.03, "all methods but RPBE": {"on_each_member's_sign": {"agree": 3, "disagree": 0}, "on_each_pair's_order": {"agree": 3, "disagree": 0}}, "all methods": {"on_each_member's_sign": {"agree": 3, "disagree": 0}, "on_each_pair's_order": {"agree": 3, "disagree": 0}}, "HSE06-D3(BJ) against r²SCAN+rVV10": {"on_each_member's_sign": {"agree": 3, "disagree": 0}, "on_each_pair's_order": {"agree": 3, "disagree": 0}, "mean_difference": -0.0633, "mean_absolute_difference_as_percent_of_the_mean_size": 3.2, "mean_absolute_difference_in_changes_between_members_as_percent_of_their_mean_size": 4.5}, "rev-vdW-DF2 against r²SCAN+rVV10": {"on_each_member's_sign": {"agree": 3, "disagree": 0}, "on_each_pair's_order": {"agree": 3, "disagree": 0}, "mean_difference": 0.33, "mean_absolute_difference_as_percent_of_the_mean_size": 16.6, "mean_absolute_difference_in_changes_between_members_as_percent_of_their_mean_size": 10.6}, "RPBE against r²SCAN+rVV10": {"on_each_member's_sign": {"agree": 3, "disagree": 0}, "on_each_pair's_order": {"agree": 3, "disagree": 0}, "mean_difference": 0.703, "mean_absolute_difference_as_percent_of_the_mean_size": 35.3, "mean_absolute_difference_in_changes_between_members_as_percent_of_their_mean_size": 12.1}}}]}